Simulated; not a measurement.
{"formula": "Ag2MgScF7", "space_group": "Imm2", "property": "band gap", "method": {"name": "HSE06, without phonons or spin–orbit coupling, but for the values that name the coupling", "program": "dft", "known_error": "In our tests on ten ionic halides to which it gave 4 to 6 eV, HSE06 was 1.1 to 2.6 eV narrower than the measured band gap."}, "notes": ["Coordinates of k are in the reciprocal axes of the conventional cell."], "structure": {"cell": {"a": 7.408, "b": 10.487, "c": 7.779}, "sites": [["Ag", "4c", 0.2431, 0, 0], ["Ag", "4d", 0, 0.2632, 0.2132], ["Mg", "4c", 0.2483, 0, 0.4644], ["Sc", "4d", 0, 0.2482, 0.7166], ["F", "2a", 0, 0, 0.3841], ["F", "2b", 0, 0.5, 0.0402], ["F", "4d", 0, 0.1535, 0.9452], ["F", "4d", 0, 0.349, 0.4921], ["F", "8e", 0.1983, 0.1325, 0.6393], ["F", "8e", 0.1995, 0.3674, 0.7884]], "relaxed_in": "r²SCAN", "starting_structure": "a calculated one from the Materials Cloud three-dimensional crystals database, as copied in the data set Massive Atomic Diversity"}, "values": {"band_gap_eV": 4.1, "gap_type": "indirect", "valence_top_at": "zone-boundary point k = (0.5, 0, 0.5)", "conduction_bottom_at": "Γ", "least_direct_gap_eV": 4.2, "least_direct_gap_at": "Γ", "band_gap_with_spin_orbit_eV": 4.03}, "ground_state": {"method": "r²SCAN", "program": "dft", "energy_above_hull_meV_per_atom": 8, "band_gap_eV": 2.51, "magnetic_order": "none"}, "notes_on_the_results": {"notes": ["The gap with spin–orbit coupling is HSE06's, less the 0.07 eV that the coupling takes from the gap in r²SCAN on this structure."]}, "run_times": {"this_property": ["HSE06 single point with band energies (22 atoms, 3×3×3 k-mesh, bands at 1 k-point): 41 s on 16 vCPUs (AMD EPYC).", "r²SCAN+SOC single point with band energies (22 atoms, 3×3×3 k-mesh, with a search for the band edges over many further k-points): 57 s on 16 vCPUs (AMD EPYC).", "Together these used 26 vCPU-minutes.", "Of these, the runs added for a study of the band edges with spin–orbit coupling (methods run: r²SCAN+SOC) used 15 vCPU-minutes.", "A calculation may also rest on runs that weren't added for it."]}}